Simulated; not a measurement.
{"formula": "Co3Sn2S2", "space_group": "R-3m", "property": "relaxed structure and ground state", "method": {"name": "r²SCAN0", "program": "dft", "in_general": "The crystal is relaxed with density functional theory in a plane-wave PAW code, using r²SCAN0, a hybrid of r²SCAN with a quarter of exact exchange, with spin. DFT starts from a learned potential's guess (PET-MAD or PET-OMat) where that lies near the starting structure, and from the starting structure too where the guess goes far. A few collinear magnetic orders are tried wherever a moment survives, and the relaxation keeps the starting symmetry unless such an order lowers it. All this is at 0 K, for perfectly ordered crystals, without zero-point energy, spin–orbit coupling, a Hubbard U or long-range dispersion forces. Here r²SCAN relaxes each crystal first and searches its magnetic orders. r²SCAN0 then relaxes it again on a coarser k-mesh, and its energy is corrected to the usual mesh by the change that r²SCAN shows between the two. In HSE06, where we tested it, that leaves an error of about 2 meV per atom in an insulator, and up to 20 in a metal. Where both functionals give a crystal no moments and a gap of over 0.15 eV, and r²SCAN shows that the coarser mesh displaces its structure, that is corrected in the same way.", "caveats": ["The hcp Co that was compared keeps the crystal's symmetry. In our tests in HSE06, a state of its d orbitals with lower symmetry lay up to 0.11 eV per atom below that, though still above fcc Co."]}, "notes": ["r²SCAN0 began from r²SCAN's result, and ran on a coarser k-mesh. Its energy is corrected to the usual mesh by the change that r²SCAN shows between the two, which in a metal leaves it uncertain by 5 to 20 meV per atom.", "The hcp Co that was compared keeps the crystal's symmetry. In our tests in HSE06, a state of its d orbitals with lower symmetry lay up to 0.11 eV per atom below that, though still above fcc Co."], "values": {"volume_Å3_per_atom": 16.54, "density_g_per_cm3": 6.86, "formation_energy_eV_per_atom": -0.304, "band_gap_eV": 0.0, "magnetic_order": "ferromagnetic", "net_spin_moment_μB_per_formula_unit": 3.0, "largest_atomic_spin_moment_μB": 1.4}, "structure": {"cell": {"a": 5.477, "c": 13.372}, "sites": [["Co", "9d", 0.5, 0, 0.5], ["Sn", "3a", 0, 0, 0], ["Sn", "3b", 0, 0, 0.5], ["S", "6c", 0, 0, 0.2848]], "relaxed_in": "r²SCAN0", "starting_structure": "a measured one from the Crystallography Open Database", "before_relaxation": {"space_group": "R-3m", "cell": {"a": 5.357, "c": 13.127}, "sites": [["Co", "9d", 0.5, 0, 0.5], ["Sn", "3a", 0, 0, 0], ["Sn", "3b", 0, 0, 0.5], ["S", "6c", 0, 0, 0.283]]}}, "measured": ["Measured at an unlisted temperature: a = 5.357 Å and c = 13.127 Å (Solid State Sciences 11, 513, 2009; COD 1528948). The relaxed volume is 6.5% larger. In the measured cell, the relaxed fractional coordinates put every atom within 0.03 Å of its measured place."], "notes_on_the_results": {"notes": ["Relaxed Co₃Sn₂S₂: space group R-3m, 7 atoms in the primitive cell, 16.54 Å³ per atom, 6.86 g/cm³", "Neighbours: Co has 2 S at 2.24 Å (180° apart), 4 Sn (2 at 2.73 and 2 at 2.74 Å) and 4 Co at 2.74 Å. Sn1 has 6 Co at 2.73 Å and 6 S at 3.23 Å [2 more S at 3.81 Å]. Sn2 has 6 Co at 2.74 Å and 2 S at 2.88 Å. S has 3 Co at 2.24 Å and 4 Sn (1 at 2.88 and 3 at 3.23 Å). The shortest Sn–Sn distance is 3.87 Å.", "Formation energy: −0.304 eV per atom, from hcp Co (space group P6_3/mmc, antiferromagnetic in the lowest state that our search found in r²SCAN0, unlike the real metal), grey Sn (space group Fd-3m) and orthorhombic S₈ (space group Fddd).", "Magnetism: undecided, since r²SCAN0 can't rank its best parallel and opposed orders. The results here are for the one that is ferromagnetic, with a net moment of 3.00 μB per formula unit (μ₀M = 0.302 T). The moments within atomic spheres, whose radii are about 0.4 of each atom's shortest bond and so grow with it, are Co 1.40, Sn1 −0.05, Sn2 −0.25, S −0.14 μB. r²SCAN searched the magnetic orders from nine collinear starts, and its best with opposed spins was then relaxed in r²SCAN0 too. In r²SCAN0 that lies 40 meV per Co above parallel spins, give or take 47 on these k-meshes, which is too little to rank them. In r²SCAN itself, the best order with opposed spins lies 3.6 meV per Co above parallel spins.", "The d or f electrons can settle in several states. Started from orbitals that a U had ordered, they end 136 meV per atom lower than from the usual start, before r²SCAN0 moves any atom, and that state is given. The U itself isn't in the result.", "r²SCAN had relaxed the crystal to 15.43 Å³ per atom.", "Band gap (r²SCAN0): none, so it is a metal."]}, "run_times": {"this_calculation": ["r²SCAN single point, 13 runs: from 5 s (7 atoms, 7×7×7 k-mesh, light settings) to 45 s (14 atoms, 200 k-points, spin-polarised, light settings) on 4 vCPUs, summing to 3.9 min.", "r²SCAN single point, 5 runs (14 atoms, spin-polarised): from 14 s (512 k-points) to 22 s (500 k-points) on 16 vCPUs, summing to 87 s.", "r²SCAN relaxation, 2 runs (spin-polarised): 9 s (7 atoms, 7×7×7 k-mesh, 6 steps) and 32 s (14 atoms, 200 k-points, 5 steps) on 16 vCPUs (AMD EPYC).", "r²SCAN relaxation (14 atoms, 196 k-points, spin-polarised, 6 steps): 4 s on one H100 GPU.", "r²SCAN single point, 2 runs (spin-polarised, light settings): 33 s (14 atoms, 200 k-points) and 2.0 min (7 atoms, 7×7×7 k-mesh) on 4 vCPUs.", "r²SCAN0 single point, 6 runs (spin-polarised): from 1.7 min (7 atoms, 128 k-points) to 22 min (14 atoms, 64 k-points) on 16 vCPUs, summing to 48 min.", "PBEsol+U single point, 9 runs (spin-polarised): from 4 s (7 atoms, 3×3×3 k-mesh) to 17 s (14 atoms, 16 k-points) on 4 vCPUs, summing to 78 s.", "PBEsol+U search for the lowest filling of the orbitals, 3 runs (spin-polarised, light settings): from 25 s (7 atoms, 3×3×3 k-mesh) to 3.0 min (14 atoms, 16 k-points) on 4 vCPUs (Intel Xeon), summing to 4.3 min.", "PBEsol+U single point (7 atoms, 3×3×3 k-mesh, spin-polarised): 16 s on 4 vCPUs (Intel Xeon Platinum 8375C).", "r²SCAN0 relaxation, 2 runs (spin-polarised, 6 steps): 16 min (7 atoms, 128 k-points) and 60 min (14 atoms, 64 k-points) on 16 vCPUs (Intel Xeon).", "Together these used 34 vCPU-hours and 4 s of an H100."]}}